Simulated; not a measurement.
{"formula": "AgZnPdF6", "space_group": "C2/c", "property": "orbital make-up of the electronic states", "method": {"name": "r²SCAN, with Löwdin's projections of the states", "program": "our DFT code", "known_error": "In our tests on 61 crystals, our DFT code and VASP agreed within 0.05 eV on a centre and 1 point on a share nine times in ten, but another choice of orbitals often changes a share by 10 to 60% of itself, and typically moves a centre by 0.1 eV, or by 0.3 for an early metal's d and 0.7 for a metal's p."}, "notes": ["Our DFT code projects the states on free atoms' orbitals, made orthogonal by Löwdin's method, and our own script averages over energy, so counts and shares are approximate.", "A shell's centre is the mean energy of the middle 80% of its filled states, over all its element's atoms, and its marks are the means around their 10% and 90% points. Its count includes its share of the bonds, so a formally empty shell has one too.", "What a shell has below the lowest energy that is counted, as in the 2s bands of N, O and F, is left out, so its count can be short.", "In our tests against measurement (in arXiv:1505.05245 and arXiv:2007.11150), r²SCAN put the d states of Zn and Cd 1.6 to 3.2 eV too high.", "Energies are from the valence-band top, and states are counted down to −12 eV, or −17 for Zn 3d. A shell may have gaps between its marks, so its centre is a mean and needn't be a level. Weight in a distant band can pull a mark far out, and the centre too.", "The shares of the highest filled and the lowest empty state are means over any states that are degenerate with them. Those within 0.3 eV can differ, since a flatter band nearby can outweigh that state.", "The rest of the states lies in shells that aren't named, such as most elements' outer s, or in no orbital, as between the atoms. Most metals' empty p shells aren't projected on, so their neighbours' counts and shares take in part of that weight.", "The remaining notes are on the crystal's structure and ground state.", "r²SCAN can choose the wrong magnetic order, or give one to a crystal that really has none."], "caution": "The crystal's structure or ground state is in some doubt; see the notes after the results.", "values": {"filled_shells": {"Ag 4d": {"electrons_per_atom": 9.8, "centre_eV": -1.13, "lower_mark_eV": -2.8, "upper_mark_eV": -0.4}, "Zn 3d": {"electrons_per_atom": 10.0, "centre_eV": -4.81, "lower_mark_eV": -6.3, "upper_mark_eV": -2.8}, "Pd 4d": {"electrons_per_atom": 8.0, "centre_eV": -3.37, "lower_mark_eV": -6.8, "upper_mark_eV": -1.3}, "F 2p": {"electrons_per_atom": 5.6, "centre_eV": -4.62, "lower_mark_eV": -6.6, "upper_mark_eV": -2.3}}, "shares_within_0.3_eV_of_the_valence_band_top_percent": {"Ag 4d": 62, "F 2p": 25, "Pd 4d": 10, "Zn 3d": 1, "the rest": 2}, "shares_within_0.3_eV_of_the_conduction_band_bottom_percent": {"Pd 4d": 51, "F 2p": 39, "Ag 4d": 6, "the rest": 4}, "shares_of_the_highest_filled_state_percent": {"Ag 4d": 47, "F 2p": 32, "Pd 4d": 18, "the rest": 2}, "shares_of_the_lowest_empty_state_percent": {"Pd 4d": 56, "F 2p": 39, "the rest": 5}}, "structure": {"cell": {"a": 5.498, "b": 9.176, "c": 10.044, "beta": 90.02}, "sites": [["Ag", "4a", 0, 0, 0], ["Zn", "4e", 0, 0.3248, 0.25], ["Pd", "4e", 0, 0.6627, 0.25], ["F", "8f", 0.1415, 0.4999, 0.6459], ["F", "8f", 0.1628, 0.1802, 0.1351], ["F", "8f", 0.1712, 0.1839, 0.646]], "relaxed_in": "r²SCAN", "starting_structure": "a calculated one from the Alexandria database"}, "ground_state": {"method": "r²SCAN", "program": "our DFT code", "energy_above_hull_meV_per_atom": 53, "magnetic_order": "antiferromagnetic", "kind_of_order_is_decided_in_this_method": false}, "notes_on_the_results": {"notes": ["The remaining notes are on the crystal's structure and ground state.", "The crystal's relaxation began in space group P-31c with 18 atoms in the primitive cell, and didn't keep that symmetry.", "The magnetic order is undecided, since the states that were compared may fill their orbitals differently.", "Against the structure on which the magnetic orders were first compared, the lowest one's relaxation strains the crystal by up to 2.4% and shifts atoms by up to 0.12 Å.", "Without a U, the gap in r²SCAN of a compound with moments on an open d shell can be several times too narrow."]}, "run_times": {"this_property": ["Our DFT code, r²SCAN single point with density of states (36 atoms, 72 k-points, 360-point k-mesh for the density of states, spin-polarised): 3.7 min on 16 vCPUs (AMD EPYC)."]}}